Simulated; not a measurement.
{"formula": "Ba3LaZn4", "space_group": "P4/mmm", "property": "optical response and colour of a metal", "method": {"name": "r²SCAN", "program": "dft", "known_error": "In our tests on 21 metals, its reflectance near 633 nm missed the measured one by 4 percentage points in the median, but by 19 to 28 in copper, TiN and AuAl₂, and in an earlier test by 38 in VN."}, "notes": ["The spectrum is that of independent particles, without local fields or spin–orbit coupling. The free electrons' damping isn't calculated, but taken as 0.1 eV. The transitions between bands are smeared by 0.1 eV, and their lifetimes, which would smooth peaks and dips, are left out.", "A reflectance is a flat surface's at normal incidence, and the colour is that of its mirror reflection in daylight. They and ε are means over polarisations. The film is free-standing and has that mean ε, and the sunlight is AM1.5G. The sphere is far smaller than the wavelength, and a value for a range is a mean over photon energy. The dip is the lowest clear local minimum from 390 to 750 nm, and its place is only rough.", "These are the figures of the magnetic order that is given, and can change much with that order. The plasma energy and colour can be far off if the moments are false. r²SCAN misplaces the f levels of La, so the transitions from or to them are unreliable.", "The lowest plasmon is taken as the first energy at which ε₁ rises through zero with an ε₂ under 2, or under 5 if that zero is sharp. The strongest peak of energy loss can lie far higher. Over 8 eV ε₁ often grazes zero, so the plasmon can be many eV wide, and another zero could have counted. Its energy hasn't been tested against measurement."], "caution": "The crystal's structure or ground state is in some doubt; see the notes after the results.", "structure": {"cell": {"a": 3.986, "c": 15.989}, "sites": [["Ba", "1a", 0, 0, 0], ["Ba", "2g", 0, 0, 0.2598], ["La", "1b", 0, 0, 0.5], ["Zn", "2h", 0.5, 0.5, 0.1268], ["Zn", "2h", 0.5, 0.5, 0.4015]], "relaxed_in": "r²SCAN", "starting_structure": "a calculated one from the Alexandria database"}, "values": {"unscreened_plasma_energy_of_free_electrons_eV": 3.86, "least_unscreened_plasma_energy_over_polarisations_eV": 2.86, "polarisation_of_plasmon_and_onset": "across c", "lowest_plasmon_eV": 8.72, "interband_onset_eV": null, "reflectance_percent": {"450 nm": 58, "550 nm": 62, "633 nm": 59, "650 nm": 58}, "permittivity_at_633_nm": {"ε1": -6.3, "ε2": 15}, "dip_in_reflectance": {"wavelength_nm": 740, "reflectance_percent": 56}, "interband_ε2": {"0.5 eV": 68, "0.75 eV": 39, "1 eV": 25, "1.25 eV": 19, "1.5 eV": 15, "2 eV": 14, "3 eV": 5.1, "5 eV": 3.4}, "plasmonic_quality_−ε1/ε2_at_633_nm": 0.42, "colour_CIELAB": {"L*": 82, "a*": -3, "b*": 2, "C*": 4}, "sunlight_absorbed_by_an_opaque_piece_percent": 37, "daylight_through_a_10_nm_film_percent": 33, "width_of_hyperbolic_range_eV": 0.0, "absorption_of_a_small_sphere_in_water_um2_per_um3": {"400 to 700 nm": 31, "700 to 1350 nm": 7.3}, "mean_interband_ε2_from_800_to_2500_nm": 30}, "ground_state": {"method": "r²SCAN", "program": "dft", "energy_above_hull_meV_per_atom": 55, "magnetic_order": "ferromagnetic", "kind_of_order_is_decided_in_this_method": false}, "notes_on_the_results": {"notes": ["The free electrons' plasma energy is 3.86 eV (4.3 across c and 2.9 along c). The plasmon is given for light polarised across c, where the crystal conducts best. That polarisation's ε₁ first rises through zero at 3.63 eV, but with an ε₂ of 4.1 that is too damped to count as a plasmon. With such a loss a zero counts only if its width is under a fifth of its energy, and this one's width is 1.10 eV. The lowest zero that is sharp, or has little loss, is the plasmon at 8.72 eV. By axis, the lowest plasmons are: none under 8 eV (a zero at 3.63 eV is too damped) across c and 3.44 eV along c.", "Up to 8 eV, the mean ε₂ of the transitions between bands has a local peak of 7.1 at 4.2 eV. For light polarised across c, the ε₂ of the transitions between bands is already over 1 at 0.3 eV, the lowest energy that is looked at, so no onset is given. A clear window, in which it stays under 1 just above the plasmon, is looked for only where the plasmon lies under 5 eV.", "Between 0.5 and 5 eV, a small sphere of it in water absorbs with its most prominent peak at 3.20 eV, where its cross-section for each volume is 89 μm² per μm³ and ε is −2.7 + 3.0i for the polarisation that absorbs most. By 5 eV that cross-section has risen further, to 147. The sphere's plasmon needs ε₁ near −3.5 and a small ε₂.", "From 3.45 eV to 3.63 eV, ε₁ is negative for one polarisation and positive for another, and that is the widest of several such stretches. But to count as hyperbolic it has to be larger in size than ε₂ in both, and no such range is 0.05 eV wide. Within that stretch it comes nearest at 3.52 eV, where ε is −0.94 + 3.8i across c and 0.77 + 3.4i along c.", "The remaining notes are on the crystal's structure and ground state.", "The magnetic order is undecided, since a rougher run with opposed spins, which are slight within the atomic spheres, ended near or below parallel spins and wasn't followed up. DFT often gives a metal weak moments that the real one lacks, so this one's may not be real."]}, "run_times": {"this_property": ["r²SCAN single point with independent-particle optics (8 atoms, 324 k-points, 96 empty bands, k·p interpolation between the k-points, spin-polarised): 48 min on 4 vCPUs (AMD EPYC)."]}}